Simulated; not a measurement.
{"formula": "Ca3Pt4Ge4", "space_group": "Immm", "property": "plasma frequency and Fermi velocity", "method": {"name": "r²SCAN", "program": "The DFT code and BoltzTraP2 26.3.1", "known_error": "In our tests on 28 metals, its plasma frequencies missed the measured ones by 13% in the median and were mostly too high, most of all in the magnets Fe and FeSn, at 1.7 and 2.6 times the measured."}, "notes": ["BoltzTraP2 interpolated the bands from 1151 irreducible k-points. The sums over the Fermi surface are at 300 K, without spin–orbit coupling. The plasma frequency is Drude's, unscreened. All electrons are taken to have one mean free path λ, which isn't calculated. Correlations that make electrons heavier are left out."], "caution": "The crystal's structure or ground state is in some doubt; see the notes after the results.", "structure": {"cell": {"a": 4.217, "b": 7.145, "c": 13.724}, "sites": [["Ca", "2a", 0, 0, 0], ["Ca", "4j", 0.5, 0, 0.3739], ["Pt", "8l", 0, 0.3022, 0.3297], ["Ge", "4h", 0, 0.1773, 0.5], ["Ge", "4i", 0, 0, 0.2252]], "relaxed_in": "r²SCAN", "starting_structure": "a calculated one from the Alexandria database"}, "values": {"plasma_frequency_eV": 3.45, "rms_fermi_velocity_1e5_m_per_s": 4.5, "resistivity_times_mean_free_path_1e-16_ohm_m2": 19.7, "lowest_plasma_frequency_eV": 3.01, "highest_plasma_frequency_eV": 4.13, "resistivity_times_mean_free_path_along_best_axis_1e-16_ohm_m2": 13.6, "resistivity_times_mean_free_path_along_worst_axis_1e-16_ohm_m2": 26.3}, "ground_state": {"method": "r²SCAN", "program": "dft", "energy_above_hull_meV_per_atom": 79, "magnetic_order": "none"}, "notes_on_the_results": {"notes": ["The plasma frequency is 4.13 eV along a, 3.10 along c and 3.01 along b, with a root mean square of 3.45. On their own k-mesh, these sums have 0.42 states per eV and atom at the Fermi level.", "The resistivity times λ is 13.6 × 10⁻¹⁶ Ω m² along a, 24.8 along b and 26.3 along c, with a harmonic mean of 19.7.", "The remaining notes are on the crystal's structure and ground state.", "Another structure of this formula, one from Alexandria in space group Immm too but with its atoms arranged differently, lies 64 meV per atom below the crystal."]}, "run_times": {"this_property": ["r²SCAN single point with band energies, 7 runs (11 atoms, 240 k-points): from 15 s (bands at 77 k-points) to 54 s (bands at 1,151 k-points) on 16 vCPUs (Intel Xeon), summing to 3.4 min.", "BoltzTraP2, band interpolation and Boltzmann transport, 4 runs (11 atoms, 6 bands): from 4 s (171 irreducible k-points) to 14 s (1,151 irreducible k-points) on 4 vCPUs (AMD EPYC), summing to 29 s.", "Together these used 57 vCPU-minutes."]}}